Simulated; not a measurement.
{"formula": "La6GeSb2Te3", "space_group": "C2/m", "property": "relaxed structure and formation energy", "method": {"name": "r²SCAN+rVV10", "program": "dft"}, "notes": ["A learned potential took the relaxation's first steps, and DFT finished it. No distortion of lower symmetry was looked for, except any that an order of spins or orbitals brings, so the crystal may be unstable against one.", "The values with spin–orbit coupling rest on a further run, with no atom moved. All the others leave it out.", "The hull is built from a list of measured and predicted phases of these elements, in the same method. Most of those were relaxed by a learned potential and then loosely by DFT, which in a few left the potential's cell as it was.", "The states at the Fermi level are averaged over about 0.1 eV.", "A label such as La1 counts that element's sites, in the structure's order.", "The formation energy is relative to double hcp La, diamond Ge, rhombohedral Sb and trigonal Te.", "Our list of phases has no other structure of this formula, so none was compared."], "values": {"formation_energy_eV_per_atom": -1.659, "energy_above_hull_meV_per_atom": 6, "cohesive_energy_eV_per_atom": 5.2, "band_gap_eV": 0.0, "states_at_fermi_level_per_eV_per_atom": 0.38, "unenhanced_sommerfeld_coefficient_mJ_per_K2_per_mol_of_atoms": 0.9, "density_g_per_cm3": 6.29, "volume_Å3_per_atom": 33.73, "magnetic_order": "none", "formation_energy_with_spin_orbit_eV_per_atom": -1.658, "band_gap_with_spin_orbit_eV": 0.0, "states_at_fermi_level_with_spin_orbit_per_eV_per_atom": 0.38, "dimensions_of_bonding": 3, "is_polar": false, "nearest_neighbours_Å": {"La–Ge": 3.06, "La–Sb": 3.2, "La–Te": 3.25}, "neighbours": {"La1": "1 Ge at 3.06 Å, 2 Sb at 3.21 Å and 3 Te (2 at 3.27 and 1 at 3.35 Å)", "La2": "3 Sb (2 at 3.20 and 1 at 3.21 Å) and 3 Te (1 at 3.25 and 2 at 3.26 Å)", "La3": "2 Ge at 3.10 Å, 1 Sb at 3.22 Å and 3 Te (1 at 3.30 and 2 at 3.37 Å)", "Ge": "6 La (2 at 3.06 and 4 at 3.10 Å) [octahedron, angles 85 to 95°]", "Sb": "6 La (2 at 3.20, 3 at 3.21 and 1 at 3.22 Å) [octahedron, angles 85 to 93°]", "Te1": "6 La (2 at 3.25 and 4 at 3.37 Å) [TeLa₆ octahedron, angles 85 to 95°]", "Te2": "6 La at 3.26 to 3.35 Å [TeLa₆ octahedron, angles 84 to 94°]"}, "lowest_mixture_of_other_formulas": [{"formula": "La3GeTe2", "space_group": "Fddd", "share_of_atoms": 0.5, "formation_energy_eV_per_atom": -1.658, "structure_is_from": "Alexandria"}, {"formula": "La3Sb2Te", "space_group": "Immm", "share_of_atoms": 0.5, "formation_energy_eV_per_atom": -1.672, "structure_is_from": "Alexandria"}], "energy_above_that_mixture_meV_per_atom": 6}, "structure": {"cell": {"a": 19.929, "b": 4.557, "c": 9.164, "beta": 103.42}, "sites": [["La", "4i", 0.1579, 0, 0.0833], ["La", "4i", 0.1678, 0, 0.579], ["La", "4i", 0.4995, 0, 0.7703], ["Ge", "2a", 0, 0, 0], ["Sb", "4i", 0.3336, 0, 0.6663], ["Te", "2c", 0, 0, 0.5], ["Te", "4i", 0.3307, 0, 0.1657]], "relaxed_in": "r²SCAN+rVV10", "before_relaxation": {"source": "a calculated one from the Alexandria database", "space_group": "C2/m", "cell": {"a": 19.999, "b": 4.572, "c": 9.19, "beta": 103.42}, "sites": [["La", "4i", 0.158, 0, 0.0827], ["La", "4i", 0.1676, 0, 0.5788], ["La", "4i", 0.4995, 0, 0.7699], ["Ge", "2a", 0, 0, 0], ["Sb", "4i", 0.3335, 0, 0.6667], ["Te", "2c", 0, 0, 0.5], ["Te", "4i", 0.3307, 0, 0.166]]}}, "notes_on_the_results": {"notes": ["Through its 3 Te, each La shares edges with 3 La, and corners with 9 La (La–Te–La 84 to 180°). That count leaves out Ge and Sb.", "No lower state came from starting with parallel spins."], "on_the_method": {"known_error": "On compounds with a large volume per atom in our tests, it missed measured formation enthalpies by 0.06 eV per atom and volumes by 1.7% on average. Its competing phases and elements may have used any of our builds. Put on one zero, their energies agreed within 0.13 meV per atom in nine of ten, but about one magnetic run in fifty ended in another state."}}, "run_times": {"relaxation_and_ground_state": ["The learned potential PET-MAD, first guess at the structure, which DFT may not use (12 atoms): 10 s on 4 vCPUs (AMD EPYC).", "r²SCAN+rVV10 single point (12 atoms, 24 k-points, spin-polarised): 29 s on 4 vCPUs (AMD EPYC).", "r²SCAN+rVV10 single point, 4 runs (12 atoms): from 10 s (96 k-points, light settings) to 25 s (240 k-points) on 16 vCPUs (AMD EPYC), summing to 70 s.", "r²SCAN+rVV10 relaxation (12 atoms, 96 k-points, 5 steps): 19 s on 16 vCPUs (AMD EPYC).", "r²SCAN+rVV10 single point with band energies (12 atoms, 135 k-points, bands at 178 k-points): 30 s on 16 vCPUs (AMD EPYC).", "r²SCAN+rVV10 single point with density of states (12 atoms, 80 k-points, 640-point k-mesh for the density of states): 30 s on 16 vCPUs (AMD EPYC).", "r²SCAN+rVV10+SOC single point with density of states (12 atoms, 80 k-points, 640-point k-mesh for the density of states): 92 s on 16 vCPUs (Intel Xeon).", "Together these used 67 vCPU-minutes."]}}